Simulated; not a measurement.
{"formula": "Sr3Ga3Ge2TaO14", "space_group": "P321", "property": "Seebeck coefficient against doping and temperature", "of": {"carriers": "electrons"}, "method": {"name": "Boltzmann equation at a constant relaxation time, on r²SCAN's bands with spin–orbit coupling", "program": "The DFT code and BoltzTraP2 26.3.1"}, "notes": ["BoltzTraP2 interpolated the bands from 60 k-points that symmetry leaves distinct, and misses further points near the edges by about 3 meV.", "Each mass is that of one parabolic band with as many electrons and the same conductivity or Seebeck coefficient.", "The values without an axis are for grains of all orientations side by side.", "While one sign of carrier conducts, the coefficient depends on how the relaxation time changes with energy, and not on its length. The second set of values has scattering in proportion to the density of states, which in doped crystals missed measurements by more, nearly always falling short, and sometimes had the wrong sign.", "The highest power factor is sought among the dopings of 10¹⁷ to 10²¹ per cm³ that give the coefficient the carriers' own sign, and leave the Fermi level within 0.5 eV of the gap.", "Doping only moves the Fermi level in the static crystal's bands, which is crude at 10²¹ per cm³. Phonon drag and polarons are left out, and whether the crystal can be so doped or so heated isn't calculated.", "The remaining notes are on the crystal's structure and ground state.", "In a wide-gap oxide of Ti, V, Nb, Ta, Mo or W, the gap in r²SCAN is typically 0 to 15% below the measured edge of absorption, by our tests."], "caution": "Some of these results are doubtful; see the notes after them.", "structure": {"cell": {"a": 8.395, "c": 5.118}, "sites": [["Sr", "3e", 0.4248, 0, 0], ["Ga", "3f", 0.7516, 0, 0.5], ["Ge", "2d", "1/3", "2/3", 0.4688], ["Ta", "1a", 0, 0, 0], ["O", "2d", "1/3", "2/3", 0.8038], ["O", "6g", 0.0905, 0.2183, 0.7674], ["O", "6g", 0.1589, 0.6951, 0.3204]], "relaxed_in": "r²SCAN", "starting_structure": "a calculated one from the Materials Cloud three-dimensional crystals database, as copied in the data set Massive Atomic Diversity"}, "values": {"net_doping_per_cm3": [1e+18, 1e+19, 1e+20, 1e+21], "seebeck_coefficient_microvolt_per_K": {"300 K": [-397, -207, -66, null], "600 K": [-488, -293, -122, null], "900 K": [-544, -347, -165, -38]}, "seebeck_coefficient_with_scattering_by_density_of_states_microvolt_per_K": {"300 K": [-345, -161, -36, null], "600 K": [-433, -240, -74, null], "900 K": [-484, -288, -106, 35]}, "seebeck_coefficient_by_axis_microvolt_per_K": {"a": {"300 K": [-396, -206, -64, null], "600 K": [-484, -289, -115, null], "900 K": [-534, -337, -152, 5]}, "c": {"300 K": [-398, -209, -69, null], "600 K": [-494, -299, -130, null], "900 K": [-555, -358, -179, -62]}}, "conductivity_over_relaxation_time_1e18_per_ohm_m_s": {"300 K": [0.059, 0.58, 5.3, null], "600 K": [0.055, 0.55, 5.0, null], "900 K": [0.05, 0.5, 4.6, 23]}, "conductivity_over_relaxation_time_by_axis_1e18_per_ohm_m_s": {"a": {"300 K": [0.049, 0.49, 4.3, null], "600 K": [0.045, 0.45, 4.0, null], "900 K": [0.04, 0.39, 3.5, 12]}, "c": {"300 K": [0.078, 0.77, 7.3, null], "600 K": [0.075, 0.74, 7.1, null], "900 K": [0.07, 0.7, 6.7, 45]}}, "fermi_level_above_the_conduction_band_bottom_eV": {"300 K": [-0.05, 0.02, 0.15, null], "600 K": [-0.17, -0.04, 0.13, null], "900 K": [-0.3, -0.12, 0.1, 0.47]}, "conductivity_mass_in_electron_masses": {"300 K": [0.48, 0.48, 0.53, null], "600 K": [0.51, 0.52, 0.56, null], "900 K": [0.56, 0.57, 0.61, 1.2]}, "seebeck_mass_in_electron_masses": {"300 K": [0.47, 0.47, 0.49, null], "600 K": [0.48, 0.48, 0.5, null], "900 K": [0.49, 0.49, 0.5, 0.42]}, "highest_power_factor_over_relaxation_time_1e10_W_per_m_K2_s": {"300 K": 2.8, "600 K": 7.6, "900 K": 13}, "doping_at_that_power_factor_per_cm3": {"300 K": 3e+19, "600 K": 8e+19, "900 K": 1e+20}, "seebeck_coefficient_at_that_power_factor_microvolt_per_K": {"300 K": -138, "600 K": -139, "900 K": -152}, "gap_of_these_bands_eV": 4.26}, "ground_state": {"method": "r²SCAN", "program": "dft", "energy_above_hull_meV_per_atom": 0, "magnetic_order": "none"}, "notes_on_the_results": {"notes": ["The bands have a gap of 4.26 eV, against a gap of 4.28 eV without spin–orbit coupling.", "Within 0.3 eV of their bottom, the conduction bands have minima at Γ (one valley).", "A null Seebeck coefficient at one doping is where the Fermi level would lie over 0.5 eV beyond the gap, which wasn't calculated."], "on_the_method": {"known_error": "In our only tests with gaps over 1 eV in r²SCAN, on three oxides and TiCoSb, whose gaps reach 2.2 eV, it fell short of all 14 measured coefficients, typically by a third."}}, "run_times": {"this_property": ["r²SCAN+SOC single point with band energies, 3 runs (23 atoms, 36 k-points): from 42 s (bands at 12 k-points) to 78 s (bands at 57 k-points) on 16 vCPUs (AMD EPYC), summing to 2.9 min.", "BoltzTraP2, band interpolation and Boltzmann transport (23 atoms, 38 bands, 60 irreducible k-points): 10 s on 4 vCPUs (Intel Xeon).", "BoltzTraP2, band interpolation and search for valleys (23 atoms, 38 bands, 60 irreducible k-points): 3 s on 4 vCPUs (Intel Xeon).", "Together these used 47 vCPU-minutes."]}}